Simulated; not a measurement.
{"formula": "Bi2S3", "space_group": "Pnma", "property": "an insulator's gap by GW with its levels iterated, and r²SCAN's screening held", "method": {"name": "evGW₀, starting from the crystal as relaxed in r²SCAN+rVV10", "program": "VASP 6.6.1; our DFT code", "as_run": ["evGW₀, by VASP on top of our DFT code's G₀W₀, on the structure that r²SCAN+rVV10 relaxed in our DFT code, without spin–orbit coupling or phonons. The levels in G are iterated, while the orbitals and the screening stay r²SCAN's."], "by_quantity": ["band gap, least direct gap: evGW₀"], "in_general": "The quasiparticle levels are put back into the Green's function until they reproduce themselves, while the orbitals and the screening stay r²SCAN's. That suits s and p semiconductors, and fails where r²SCAN's bands are poor. Spin–orbit coupling and phonons are left out. On nine simple solids it missed measured gaps, with phonons' effect removed, by 0.1 eV on average and 0.4 at worst. Our DFT code calculates the first step and VASP the further cycles. Our own scripts extrapolate the first step in plane waves and k-points, add the cycles' change, and interpolate onto denser bands."}, "notes": ["evGW₀, by VASP on top of our DFT code's G₀W₀, on the structure that r²SCAN+rVV10 relaxed in our DFT code, without spin–orbit coupling or phonons. The levels in G are iterated, while the orbitals and the screening stay r²SCAN's.", "Spin–orbit coupling on Bi can narrow the gap by tenths of an eV or more where its p or d states form a band edge, above all a degenerate one."], "values": {"band_gap_by_evGW₀_in_eV": 2.02, "least_direct_gap_by_evGW₀_in_eV": 2.06}, "structure": {"cell": {"a": 11.361, "b": 3.987, "c": 11.076}, "sites": [["Bi", "4c", 0.0132, 0.25, 0.1742], ["Bi", "4c", 0.3393, 0.25, 0.9672], ["S", "4c", 0.0491, 0.25, 0.6286], ["S", "4c", 0.2141, 0.25, 0.3067], ["S", "4c", 0.3784, 0.25, 0.5573]], "relaxed_in": "r²SCAN+rVV10", "starting_structure": "a measured one from the Crystallography Open Database"}, "notes_on_the_results": {"notes": ["Band gap by evGW₀: 2.02 eV, indirect, from a point near k = (0.33, 0, 0) to Γ. At their nearest, the two edges' k-points lie 0.18 Å⁻¹ apart. The least direct gap is 2.06 eV, at a point near k = (0, 0, 0.18). Here k is in the reciprocal axes of the conventional cell.", "Between the two edge states r²SCAN gives a gap of 1.64 eV, one step of GW from it gives 1.98 and evGW₀ gives 2.02.", "One step keeps only the share Z of the correction, 0.75 at the top and 0.79 at the bottom, and iterating the levels restores part of the rest.", "Convergence: the first step is our DFT code's, extrapolated in its k-mesh and basis, with a remainder that is fitted to higher cutoffs in small cells. What the cycles add to it is VASP's, on 4 k-points with the screening cut off at 100 eV. The numerical error is about ±0.09 eV, its largest part from the first step's extrapolations."], "on_the_method": {"caveats": ["The numerical error is about ±0.09 eV, its largest part from the first step's extrapolations."], "uncertainty_of_the_calculation": {"band gap": "0.09 eV"}}}, "run_times": {"this_calculation": ["Our DFT code, G₀W₀@r²SCAN quasiparticle energies with their ground state, 3 runs (20 atoms): from 3.9 min (2 k-points, 1,235 bands, 100 eV screening cutoff) to 39 min (2 k-points, 1,354 bands, 105 eV screening cutoff) on 4 vCPUs, summing to 51 min.", "Our DFT code, G₀W₀@r²SCAN quasiparticle energies with their ground state, 2 runs (20 atoms): 13 min (12 k-points, 1,235 bands, 100 eV screening cutoff) and 20 min (2 k-points, 2,543 bands, 165 eV screening cutoff) on 16 vCPUs (Intel Xeon).", "Our DFT code, G₀W₀@r²SCAN quasiparticle energies with their ground state (20 atoms, 2 k-points, 4,904 bands, 260 eV screening cutoff): 19 min on 60 vCPUs (Intel Xeon).", "Our DFT code, r²SCAN+rVV10 single point with band energies, 2 runs (20 atoms, 20 k-points): 15 s (bands at 4 k-points) and 27 s (bands at 1 k-point) on 4 vCPUs."]}}